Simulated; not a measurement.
{"formula": "C12H9ClN2O2Ru", "space_group": "P-1", "property": "Mössbauer parameters", "of": {"nucleus": "99Ru"}, "method": {"name": "r²SCAN+rVV10", "program": "dft", "known_error": "In our tests its isomer shifts missed 11 measured ones by 0.06 mm/s on average, of a range of 1.9."}, "notes": ["The parameters are for atoms at rest. Velocities are for the γ ray of 89.4 keV. The coupling is eQVzz, for the excited level's tabulated quadrupole moment Q of +231 mb (Stone, IAEA, INDC(NDS)-0833, 2021).", "The isomer shift is against Ru metal, from the density at the nucleus by a straight line that is fitted to the measured shifts of 11 sites. Four of those are complex ions, which we calculated in salts of our own choice. We haven't compared this nucleus's calculated couplings with measured ones.", "The remaining notes are on the crystal's structure and ground state.", "In a crystal of molecules, the gap in r²SCAN+rVV10 was typically 35 to 45% narrower than by G₀W₀ in our tests."], "structure": {"cell": {"a": 6.268, "b": 7.969, "c": 12.256, "alpha": 87.11, "beta": 82.21, "gamma": 78.3}, "sites": [["N", "2i", 0.0298, 0.0739, 0.1916], ["N", "2i", 0.3484, 0.9717, 0.7004], ["H", "2i", 0.0857, 0.5429, 0.6862], ["H", "2i", 0.1684, 0.0782, 0.4623], ["H", "2i", 0.251, 0.0315, 0.9073], ["H", "2i", 0.2597, 0.4846, 0.2042], ["H", "2i", 0.3088, -0.022, 0.0868], ["H", "2i", 0.2657, 0.3572, 0.4934], ["H", "2i", 0.3808, 0.5792, 0.6024], ["H", "2i", 0.4664, 0.2402, 0.0853], ["H", "2i", 0.4194, 0.8745, 0.3351], ["Ru", "2i", 0.1271, 0.1374, 0.8134], ["C", "2i", -0.0008, 0.3535, 0.2608], ["C", "2i", 0.0685, 0.7467, 0.0751], ["C", "2i", 0.0828, 0.7947, 0.7448], ["C", "2i", 0.1961, 0.3693, 0.1986], ["C", "2i", 0.2227, 0.088, 0.1341], ["C", "2i", 0.2914, 0.8209, 0.6838], ["C", "2i", 0.306, 0.2937, 0.8219], ["C", "2i", 0.3101, 0.2344, 0.1338], ["C", "2i", 0.3198, 0.1103, 0.4216], ["C", "2i", 0.3764, 0.2653, 0.4394], ["C", "2i", 0.4274, 0.7, 0.6138], ["C", "2i", 0.4611, 0.9957, 0.351], ["O", "2i", 0.1843, 0.68, 0.002], ["O", "2i", 0.4244, 0.3834, 0.8325], ["Cl", "2i", 0.0657, 0.7407, 0.3508]], "relaxed_in": "r²SCAN+rVV10", "starting_structure": "a measured one from the Crystallography Open Database"}, "values": {"sites": {"Ru": {"isomer_shift_mm_per_s": -0.03, "quadrupole_coupling_mm_per_s": 0.2, "Vzz_1e21_V_per_m2": 2.64, "asymmetry": 0.4, "Vzz_axis": "towards a neighbouring Cl"}}}, "ground_state": {"method": "r²SCAN+rVV10", "program": "dft", "energy_above_hull_meV_per_atom": 224, "magnetic_order": "none"}, "notes_on_the_results": {"notes": ["By Löwdin's projections, Ru's d orbitals hold 7.00 electrons, and dxy + dx²−y² − (dxz + dyz)/2 − dz² is −0.24, with z along the axis of Vzz. These counts move charge from anions to cations, so they compare only between sites with like neighbours, and to about 0.03 electron. A positive imbalance makes Vzz more positive, but uneven p orbitals, which aren't counted, often outweigh it.", "The remaining notes are on the crystal's structure and ground state.", "Its volume ends 8% smaller than in the measured structure from which it began. The calculation leaves out thermal and zero-point expansion."]}, "run_times": {"this_property": ["r²SCAN+rVV10 single point with electric field gradients (54 atoms, 72 k-points): 26 s on 16 vCPUs (AMD EPYC).", "r²SCAN+rVV10 single point (54 atoms, 72 k-points): 54 s on 16 vCPUs (AMD EPYC).", "Together these used 21 vCPU-minutes."]}}